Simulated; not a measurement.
{"formula": "TiNbN2", "space_group": "P4/mmm", "property": "shifts of the vibrations at Γ with pressure", "method": {"name": "harmonic modes at Γ, from force constants by perturbation theory in r²SCAN, in cells with 2% less and more volume, with the shape and atoms relaxed", "program": "The DFT code, with our own scripts for the modes and their slopes", "known_error": "In our only test on a metal, Sb, the slope was nearly twice the measured one, while in 14 insulators without moments, half of 62 measured slopes, all under 10 cm⁻¹ per GPa, were met within 0.4."}, "notes": ["A Grüneisen parameter is −d ln ν/d ln V, and a slope is that times the frequency over the bulk modulus, both at zero pressure and 0 K.", "In our tests, two codes' Grüneisen parameters differed by up to 0.15 for lines above 170 cm⁻¹, and mostly by up to 0.4 for those from 90 to 150, and none under 90 was compared.", "The k-points can move a metal's low modes far: in our tests a denser mesh raised one by half in one metal, and made a large imaginary one real in another.", "Wavevectors q are in the reciprocal axes of the conventional cell."], "caution": "Some of these results are doubtful; see the notes after them.", "structure": {"cell": {"a": 3.066, "c": 4.324}, "sites": [["Ti", "1a", 0, 0, 0], ["Nb", "1d", 0.5, 0.5, 0.5], ["N", "1b", 0, 0, 0.5], ["N", "1c", 0.5, 0.5, 0]], "relaxed_in": "r²SCAN", "starting_structure": "an ordered model of a disordered alloy, made by putting other elements into a structure from the Materials Project or the Crystallography Open Database and relaxing it with the learned potential PET-OMat"}, "values": {"highest_mode_slope_cm-1_per_GPa": 3.7, "highest_mode_gruneisen_parameter": 2.13, "least_gruneisen_parameter_of_modes_from_50_cm-1": 1.23, "modes": [{"frequency_cm-1": 172, "symmetry": "A2u", "allowed_in": "infrared", "gruneisen_parameter": 1.28, "slope_cm-1_per_GPa": 0.7, "kinetic_energy_and_motion": "Ti 56%, Nb 35%"}, {"frequency_cm-1": 177, "symmetry": "Eu", "allowed_in": "infrared", "gruneisen_parameter": 1.23, "slope_cm-1_per_GPa": 0.7, "kinetic_energy_and_motion": "Ti 57%, Nb 35%"}, {"frequency_cm-1": 450, "symmetry": "Eu", "allowed_in": "infrared", "gruneisen_parameter": 2.33, "slope_cm-1_per_GPa": 3.4, "kinetic_energy_and_motion": "N 82%; stretches Ti–N"}, {"frequency_cm-1": 458, "symmetry": "A2u", "allowed_in": "infrared", "gruneisen_parameter": 2.3, "slope_cm-1_per_GPa": 3.4, "kinetic_energy_and_motion": "N 82%; stretches Ti–N"}, {"frequency_cm-1": 511, "symmetry": "Eu", "allowed_in": "infrared", "gruneisen_parameter": 2.26, "slope_cm-1_per_GPa": 3.7, "kinetic_energy_and_motion": "N 93%; stretches Nb–N"}, {"frequency_cm-1": 534, "symmetry": "A2u", "allowed_in": "infrared", "gruneisen_parameter": 2.13, "slope_cm-1_per_GPa": 3.7, "kinetic_energy_and_motion": "N 93%; stretches Nb–N"}], "bulk_modulus_GPa": 310, "percent_change_of_axes_for_1_percent_of_volume": {"a": 0.34, "c": 0.33}}, "ground_state": {"method": "r²SCAN", "program": "dft", "energy_above_hull_meV_per_atom": 119, "magnetic_order": "none"}, "notes_on_the_results": {"notes": ["If it's really a metal, free electrons largely hide the infrared lines.", "Its harmonic spectrum, by frozen waves, has a mode of 160i cm⁻¹ at q = (1/2, 3/8, 1/4), so the crystal may distort at 0 K, and all of this is for the undistorted structure.", "The remaining notes are on the crystal's structure and ground state.", "Another structure of this formula, one from the Materials Project in space group R-3m, lies 20 meV per atom below the crystal."]}, "run_times": {"this_property": ["r²SCAN relaxation in a fixed cell, 7 runs (4 atoms, 4,950 k-points, 1 step): 4 to 10 s each on 16 vCPUs (AMD EPYC), summing to 47 s.", "r²SCAN DFPT Γ-point phonons with their ground state, 3 runs (4 atoms, 4,840 k-points): 2.3 to 3.0 min each on 16 vCPUs (AMD EPYC), summing to 7.7 min.", "Together these used 2.3 vCPU-hours."]}}